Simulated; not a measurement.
{"formula": "K4ZnBi2", "space_group": "C222_1", "property": "Pockels effect", "method": {"name": "r²SCAN perturbation theory for χ⁽²⁾, the Raman tensors and the Born charges, and r²SCAN+rVV10 finite displacements for the vibrations at Γ, in a clamped cell at 0 K and at low optical frequency", "program": "The DFT code, with our own scripts for combining those by Veithen, Gonze and Ghosez's formula", "known_error": "The error of these figures isn't known, since our tests against measurement counted no such run."}, "notes": ["If spin–orbit coupling, which this response leaves out, makes the real gap narrower than r²SCAN's is without it, the electrons' response is probably larger, and if it closes or inverts the gap these values don't hold.", "The remaining notes are on the crystal's structure and ground state.", "The ground state's two gaps alone don't show whether spin–orbit coupling has inverted the bands.", "Without spin–orbit coupling, the gap in r²SCAN+rVV10 of a compound of Pb, Bi or Po can be far wider than the real one, as it is in PbTe and Bi₂Te₃.", "With spin–orbit coupling a gap in r²SCAN+rVV10 is usually too narrow, unless the bands are inverted, so it needn't be nearer the real one than the gap without."], "caution": "Some of these results are doubtful; see the notes after them.", "structure": {"cell": {"a": 6.237, "b": 10.455, "c": 17.098}, "sites": [["K", "4a", 0.1148, 0, 0], ["K", "4b", 0, -0.0011, 0.25], ["K", "8c", 0.1035, 0.3352, 0.8954], ["Zn", "4b", 0, 0.3353, 0.25], ["Bi", "8c", 0.1127, 0.326, 0.107]], "relaxed_in": "r²SCAN+rVV10", "starting_structure": "a measured one from the Crystallography Open Database"}, "values": {"largest_r_pm_per_V": null, "largest_n3r_pm_per_V": null, "largest_n3r_over_the_permittivity_along_the_field_pm_per_V": null}, "ground_state": {"method": "r²SCAN+rVV10", "program": "dft", "energy_above_hull_meV_per_atom": 0, "magnetic_order": "none"}, "notes_on_the_results": {"notes": ["This run failed a check, so its figures are only in these notes, as calculated, and aren't given as values. A polar vibration, at 7 cm⁻¹, is too near zero to tell whether the crystal would distort, since for such a vibration a real frequency under 20 cm⁻¹ can't be told from an imaginary one. That vibration's kinetic energy is 80% Bi and 20% K. The polar vibrations' springs are so weak, above all that of the one at 7 cm⁻¹, that an error of 0.06 eV/Å² in the force constants could change the result by more than a quarter.", "The electrons' response keeps r²SCAN's own gap, which is about 0.9 eV on its k-mesh, though a mesh can miss the band edges. The cell is clamped, as above its acoustic resonances, so the part that a piezoelectric strain adds is left out.", "r in pm/V, with its electrons' and its ions' parts in brackets, and x, y and z along a, b and c: r₆₃ = −14.1 (−1.58, −12.5), r₄₁ = −1.36 (−1.02, −0.33), r₅₂ = −1.32 (−0.98, −0.34), and symmetry gives the rest.", "The largest coefficient for any polarisation of the light and direction of the field is 14.1 pm/V, for light polarised at θ = 90° from z and φ = 45° from x, and a field along c. The clamped permittivity along that field is 25.9.", "Of that coefficient, taken as positive, the electrons give +1.58 pm/V and the ions +12.5. The ions' largest part comes from the vibration at 7 cm⁻¹ (+11.2 pm/V, with its kinetic energy 80% on Bi and 20% on K). With the force constants stiffer by an assumed error of 0.06 eV/Å², the largest r would be about 5.27 pm/V. With them as much softer, it could change far more.", "The electrons' refractive index n at low frequency is 2.347 for light polarised along a, 2.293 along b and 2.922 along c. A field E changes the refractive index n by −n³rE/2.", "The product n³r reaches 176 pm/V, for about the same light and field as r.", "The ratio of n³r to the clamped permittivity along the field reaches 7.40 pm/V, for light polarised at θ = 78° from z and φ = 44° from x, and a field at θ = 50° from z and φ = 72° from x. There n is 2.341, the clamped permittivity is 15.6, and r is 9.03 pm/V, of which the electrons give +1.26 pm/V and the ions +7.77. The ions' largest part comes from the vibration at 7 cm⁻¹ (+6.84 pm/V, with its kinetic energy 80% on Bi and 20% on K). With the force constants stiffer by an assumed error of 0.06 eV/Å², the r in the largest n³r over the permittivity would be about 3.62 pm/V. With them as much softer, it could change far more."]}, "run_times": {"this_property": ["r²SCAN DFPT Raman tensors and χ⁽²⁾ with their ground state (14 atoms, 32 k-points, 324-point k-mesh for the density and further k-points of its own for the field's response): 25 min on 16 vCPUs (Intel Xeon).", "r²SCAN+rVV10 finite-difference Γ-point phonons with their ground state, 2 runs (14 atoms): 4.1 min (42 k-points) and 9.6 min (192 k-points) on 16 vCPUs (Intel Xeon).", "r²SCAN DFPT permittivity and Born charges with their ground state (14 atoms, 42 k-points, 168-point k-mesh for the density and further k-points of its own for the field's response): 2.1 min on 16 vCPUs (AMD EPYC).", "Together these used 11 vCPU-hours."]}}